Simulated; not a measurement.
{"formula": "FeNi", "space_group": "P6_3/mmc", "property": "magnetic ground state among collinear orders", "method": {"name": "r²SCAN", "program": "dft", "known_error": "On metals of V to Ni other than oxides and halides in our tests, it told rightly whether a magnet has a net moment or is an antiferromagnet in 82 of 96, made strong magnets' net moments 14% too large on average, and gave moments to 13 of 22 that have no magnetic order. Its competing phases and elements may have used any of our builds. Put on one zero, their energies agreed within 0.13 meV per atom in nine of ten, but about one magnetic run in fifty ended in another state."}, "notes": ["The moments are spins alone, and a site's is that within a sphere whose radius is about 0.4 of its atom's shortest bond.", "Moments that are too large can reverse the polarisation's sign, as they do in iron.", "r²SCAN puts the magnetic metals Cr, Fe and Co too low in energy beside many of their compounds, so one that has been made can seem unstable, most of all where that element is among its competing phases.", "In our tests r²SCAN made most magnetic metals' net moments too large, a few by over half. A weak moment can be several times too large, and even a large one may not be real."], "caution": "Some of these results are doubtful; see the notes after them.", "structure": {"cell": {"a": 2.515, "c": 8.183}, "sites": [["Fe", "2a", 0, 0, 0], ["Ni", "2c", "1/3", "2/3", 0.25]], "relaxed_in": "r²SCAN", "starting_structure": "a calculated one from the Alexandria database"}, "values": {"magnetic_order": "ferromagnetic", "kind_of_order_is_decided_in_this_method": true, "net_moment_μB_per_formula_unit": 3.53, "magnetisation_T": 1.83, "site_moments_μB": {"Fe": 2.9, "Ni": 0.81}, "spin_polarisation_at_fermi_level_percent": -70, "list_of_orders": [{"order": "parallel spins", "energy_meV_per_magnetic_atom": 0}, {"order": "spins opposed in none of the Fe–Fe pairs at 2.51 Å and half at 4.09 Å", "energy_meV_per_magnetic_atom": 40}, {"order": "spins opposed in 1/3 of the Fe–Fe pairs at 2.51 Å and none at 4.09 Å", "energy_meV_per_magnetic_atom": 86}, {"order": "spins opposed in none of the Fe–Fe pairs at 2.51 Å and all at 4.09 Å", "energy_meV_per_magnetic_atom": 87}]}, "measured": ["Measured on Fe0.5Ni0.5 (alloy, Fm-3m): ordered moment 2.6 μB (for Fe, neutron diffraction and magnetometry).", "Measured on Fe0.5Ni0.5 (alloy, Fm-3m): ordered moment 0.67 μB (for Ni, neutron diffraction and magnetometry).", "Measured on FeNi (alloy, Fm-3m): ordered moment 2.6 μB (for Fe, neutron diffuse scattering).", "Measured on Fe0.5Ni0.5 (alloy, Fm-3m): ordered moment 0.78 μB (single crystal, for Ni, 300 K, disordered, neutron scattering).", "Measured on Fe50Ni50 (Fm-3m): saturation magnetisation 1.6 T (300 K, saturation flux density, quasi-static).", "Measured on Ni50Fe50 (Fm-3m): saturation magnetisation 1.6 T (nominal composition, typical value).", "Measured on Ni50Fe50 (fcc, Fm-3m): saturation magnetisation 1.6 T.", "Measured on FeNi (alloy, Fm-3m): saturation moment per atom 1.64 μB (magnetic induction).", "Measured on Fe0.5Ni0.5 (alloy, Fm-3m): saturation moment per atom 1.65 μB (magnetisation)."], "ground_state": {"method": "r²SCAN", "program": "dft", "energy_above_hull_meV_per_atom": 116}, "notes_on_the_results": {"notes": ["By their coarse meshes of k-points, the list's energies can be several meV off.", "The polarisation is averaged over about 0.1 eV, and is negative since it favours the minority spin.", "The crystal lies 116 meV per atom above another structure of this formula, a measured one (COD 9010017) in space group P4/mmm.", "This is the lowest state found from 12 collinear starts. The list's distances and energies, per Fe or Ni atom, are from rougher runs with fewer k-points, on the structure relaxed from parallel spins. With the two compared states relaxed and with the full k-points, the best other state of short period (spins opposed in none of the pairs at 2.51 Å and all at 4.09 Å) lies 85 meV per Fe or Ni atom higher. An order that turns over less often, as with two layers up and two down, or unevenly, as with one spin in four, lies closer to parallel spins, at +40 meV per Fe or Ni atom in the rougher runs, but isn't counted as the best other state. The list leaves out further states, from +124 up."]}}